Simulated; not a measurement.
{"formula": "Sn8Sb3", "space_group": "R-3m", "property": "orbital make-up of the electronic states", "method": {"name": "r²SCAN+rVV10, with Löwdin's projections of the states", "program": "our DFT code", "known_error": "In our tests on 61 crystals, our DFT code and VASP agreed within 0.05 eV on a centre and 1 point on a share nine times in ten, but another choice of orbitals often changes a share by 10 to 60% of itself, and typically moves a centre by 0.1 eV, or by 0.3 for an early metal's d and 0.7 for a metal's p."}, "notes": ["Our DFT code projects the states on free atoms' orbitals, made orthogonal by Löwdin's method, and our own script averages over energy, so counts and shares are approximate.", "A shell's centre is the mean energy of the middle 80% of its filled states, over all its element's atoms, and its marks are the means around their 10% and 90% points. Its count includes its share of the bonds, so a formally empty shell has one too.", "Energies are from the Fermi level, and states are counted down to −17 eV. A shell may have gaps between its marks, so its centre is a mean and needn't be a level. Weight in a distant band can pull a mark far out, and the centre too.", "Densities of states are of both spins, and are converged to about 5%, except beside narrow peaks and in dips. Those at the Fermi level are averaged over about 0.1 eV, so beside a steep edge they take in its tail.", "The rest of the states lies in shells that aren't named, such as most elements' outer s, or in no orbital, as between the atoms.", "These states are calculated without spin–orbit coupling, which would split Sb 5p and Sn 5p."], "structure": {"cell": {"a": 4.294, "c": 58.667}, "sites": [["Sn", "6c", 0, 0, 0.0906], ["Sn", "6c", 0, 0, 0.1822], ["Sn", "6c", 0, 0, 0.3634], ["Sn", "6c", 0, 0, 0.4554], ["Sb", "3a", 0, 0, 0], ["Sb", "6c", 0, 0, 0.272]], "relaxed_in": "r²SCAN+rVV10", "starting_structure": "a calculated one from the Alexandria database"}, "values": {"filled_shells": {"Sn 5s": {"electrons_per_atom": 1.5, "centre_eV": -6.94, "lower_mark_eV": -10.2, "upper_mark_eV": -2.3}, "Sn 5p": {"electrons_per_atom": 2.4, "centre_eV": -3.19, "lower_mark_eV": -8.7, "upper_mark_eV": -0.6}, "Sb 5s": {"electrons_per_atom": 1.7, "centre_eV": -9.2, "lower_mark_eV": -11.2, "upper_mark_eV": -4.2}, "Sb 5p": {"electrons_per_atom": 3.3, "centre_eV": -2.99, "lower_mark_eV": -7.3, "upper_mark_eV": -0.7}}, "states_at_the_fermi_level_per_eV_per_atom": 0.47, "mean_states_per_eV_per_atom_in_ranges_from_the_fermi_level": {"−1.5 to 0 eV": 0.53, "−0.3 to 0 eV": 0.51, "0 to 0.3 eV": 0.47, "0 to 1.5 eV": 0.43}, "shares_at_the_fermi_level_percent": {"Sn 5p": 61, "Sb 5p": 22, "Sn 5s": 12, "Sb 5s": 2, "the rest": 2}, "states_at_the_fermi_level_per_eV_per_atom_of_its_element": {"Sn 5s": 0.078, "Sn 5p": 0.39, "Sb 5s": 0.037, "Sb 5p": 0.38}}, "ground_state": {"method": "r²SCAN+rVV10", "program": "our DFT code", "energy_above_hull_meV_per_atom": 49, "magnetic_order": "none"}, "notes_on_the_results": {"notes": ["Within 1.5 eV of the Fermi level the density of states, per eV and atom and averaged over about 0.1 eV, is highest (0.61) at −0.80 eV. Within 1.5 eV of the Fermi level it is lowest (0.37) at +0.75 eV."]}, "run_times": {"this_property": ["Our DFT code, r²SCAN+rVV10 single point with density of states (11 atoms, 10×10×10 k-mesh, 18×18×18 k-mesh for the density of states): 99 s on 16 vCPUs (AMD EPYC)."]}}